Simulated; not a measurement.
{"formula": "K2BaMnV2O8", "space_group": "P-3m1", "property": "core-level binding energy in X-ray photoemission", "of": {"line": "O 1s"}, "method": {"name": "HSE06 without the valence electrons' spin–orbit coupling, with a core electron taken out of one atom in a supercell of 56 atoms, and the valence electrons relaxed (ΔSCF)", "program": "dft", "known_error": "In our tests without moments, this calculation in HSE06 missed 25 measured lines of B to Ti by 0.45 eV on average, mostly on the low side."}, "notes": ["The spins were started in the crystal's ferromagnetic order, but without its U.", "Counted from the valence band's top, an energy tells as much of that top as of the atom's charge, and a spectrum that is counted from the Fermi level would lie higher.", "The sites of O are numbered as the structure lists them, and a value without a site is the mean over its atoms.", "The energies are the calculation's own, with no measured line to set their scale. In the supercell, the DFT code's search for a lower state of the electrons was off. Satellites, vibrations and surfaces are left out.", "The remaining notes are on the crystal's structure and ground state.", "In our tests on oxides of divalent Mn or Ni, the gap in r²SCAN with a U was mostly too narrow, by up to 1.8 eV.", "r²SCAN+U can choose the wrong magnetic order, or give one to a crystal that really has none."], "caution": "The crystal's structure or ground state is in some doubt; see the notes after the results.", "structure": {"cell": {"a": 5.707, "c": 7.367}, "sites": [["K", "2d", "1/3", "2/3", 0.3442], ["Ba", "1a", 0, 0, 0], ["Mn", "1b", 0, 0, 0.5], ["V", "2d", "1/3", "2/3", 0.7695], ["O", "2d", "1/3", "2/3", 0.9968], ["O", "6i", 0.1697, 0.8303, 0.6877]], "relaxed_in": "r²SCAN+U (U = 1.7 eV on Mn and 1 eV on V)", "starting_structure": "a measured one from the Crystallography Open Database"}, "values": {"binding_energy_from_the_valence_band_top_eV": 527.49, "binding_energy_from_the_valence_band_top_by_site_eV": {"O1": 527.38, "O2": 527.53}, "counted_from": "the valence band's top"}, "ground_state": {"method": "r²SCAN+U", "program": "dft", "energy_above_hull_meV_per_atom": 0, "magnetic_order": "ferromagnetic", "kind_of_order_is_decided_in_this_method": false}, "notes_on_the_results": {"notes": ["The same calculation in plain r²SCAN gives a mean of 529.28 eV. Part of that difference is the core's own, and alike in all of the element's crystals.", "The hole leaves the supercell charged. The DFT code adds 0.58 eV for its periodic images, with the electrons' permittivity of 3.7 to 3.8 that it gives in PBEsol+U.", "The remaining notes are on the crystal's structure and ground state.", "The magnetic order is undecided, since the lowest states are too close to rank with confidence.", "The gap depends on the order: in r²SCAN+U and on the same k-points, another state, with opposed spins and no net moment, has a gap that is 0.05 eV wider."]}, "run_times": {"this_property": ["HSE06 single point (14 atoms, 36 k-points, spin-polarised): 14 s on 16 vCPUs (AMD EPYC).", "PBEsol+U DFPT permittivity and Born charges with their ground state (14 atoms, 48 k-points, further k-points of its own for the field's response, spin-polarised): 16 s on 16 vCPUs (AMD EPYC).", "pydefect, image-charge correction: 2 s on 4 vCPUs (AMD EPYC).", "HSE06 ΔSCF core-level binding energy from a ground state and a core-hole run, 2 runs (56 atoms, 9 k-points, spin-polarised): 28 to 38 min each on 32 vCPUs (Intel Xeon).", "r²SCAN+U single point (14 atoms, 36 k-points, spin-polarised): 12 s on 4 vCPUs (Intel Xeon).", "r²SCAN single point (14 atoms, 36 k-points, spin-polarised): 15 s on 4 vCPUs (Intel Xeon).", "r²SCAN ΔSCF core-level binding energy from a ground state and a core-hole run, 2 runs (56 atoms, 9 k-points, spin-polarised): 2.8 min each on 16 vCPUs (Intel Xeon).", "Together these used 37 vCPU-hours."]}}